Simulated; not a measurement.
{"formula": "MnAs", "space_group": "P6_3/mmc", "property": "relaxed structure and ground state", "method": {"name": "LAK", "program": "VASP 6.6.1", "in_general": "The crystal is relaxed with density functional theory in VASP, a plane-wave PAW code, using LAK, a meta-GGA functional, with spin. DFT starts from a learned potential's guess (PET-MAD or PET-OMat) where that lies near the starting structure, and from the starting structure too where the guess goes far. A few collinear magnetic orders are tried wherever a moment survives, and the relaxation keeps the starting symmetry unless such an order lowers it. All this is at 0 K, for perfectly ordered crystals, without zero-point energy, spin–orbit coupling, a Hubbard U or long-range dispersion forces. VASP gives the energies, forces and stresses, and our own optimiser moves the atoms and the cell, with the stress corrected for the finite cutoff.", "caveats": ["It is sometimes given in P6₃mc, a subgroup of this structure's P6₃/mmc."]}, "structure": {"cell": {"a": 3.834, "c": 5.888}, "sites": [["Mn", "2a", 0, 0, 0], ["As", "2c", "1/3", "2/3", 0.25]], "relaxed_in": "LAK", "starting_structure": "a measured one from the Crystallography Open Database", "before_relaxation": {"space_group": "P6_3/mmc", "cell": {"a": 3.71, "c": 5.691}, "sites": [["Mn", "2a", 0, 0, 0], ["As", "2c", "1/3", "2/3", 0.25]]}}, "values": {"volume_Å3_per_atom": 18.73, "density_g_per_cm3": 5.76, "formation_energy_eV_per_atom": -0.343, "band_gap_eV": 0.0, "magnetic_order": "ferromagnetic", "net_spin_moment_μB_per_formula_unit": 3.89, "largest_atomic_spin_moment_μB": 3.99}, "measured": ["Measured at an unlisted temperature: a = 3.710 Å and c = 5.691 Å (Wyckoff, Crystal Structures, volume 1, 1963; COD 9008898). That cell is probably in the old kX units, and so may be 0.2% too short. The relaxed volume is 10.5% larger."], "notes_on_the_results": {"notes": ["Relaxed MnAs: space group P6_3/mmc, 4 atoms in the primitive cell, 18.73 Å³ per atom, 5.76 g/cm³", "Neighbours: Mn has 6 As at 2.66 Å and 2 Mn at 2.94 Å [MnAs₆ octahedron]. As has 6 Mn at 2.66 Å.", "Formation energy: −0.343 eV per atom, from antiferromagnetic δ-Mn (space group Im-3m, not its usual form) and grey As (space group R-3m).", "Magnetism: ferromagnetic, with a net moment of 3.89 μB per formula unit (μ₀M = 1.210 T). The moments within atomic spheres, whose radii are about 0.4 of each atom's shortest bond and so grow with it, are Mn 3.99, As −0.20 μB.", "This is the lowest state found from seven collinear starts. On the structure relaxed from parallel spins, rougher runs with fewer k-points give the states these energies in meV per Mn, by the share of Mn–Mn pairs that are opposed: parallel, 0; none at 2.95 Å and 1/3 at 3.83 Å, +95; all at 2.95 Å and 2/3 at 3.83 Å, +101; half at 2.95 Å and 2/3 at 3.83 Å, +112. With each relaxed and with the full k-points, the best other state of short period lies 92 meV per Mn higher. An order that turns over less often, as with two layers up and two down, or unevenly, as with one spin in four, lies closer to parallel spins, at +71 meV per Mn with the full k-points, but isn't counted as the best other state. The list leaves out further states, from +114 up.", "Band gap (LAK): none, so it is a metal. The density of states at the Fermi level, averaged over about 0.1 eV, is 0.36 per eV per atom. Its spin polarisation is 28%, in favour of the majority spin."]}, "run_times": {"this_calculation": ["The learned potential PET-OMat, first guess at the structure, which DFT may not use (4 atoms): 8 s on 4 vCPUs (Intel Xeon).", "VASP, LAK single point, 8 runs (spin-polarised, light settings): from 49 s (4 atoms, 100 k-points) to 13 min (8 atoms, 256 k-points) on 4 vCPUs, summing to 44 min.", "VASP, LAK single point, 3 runs (spin-polarised): from 7.4 min (8 atoms, 320 k-points) to 19 min (16 atoms, 160 k-points) on 16 vCPUs (Intel Xeon), summing to 35 min.", "The learned potential PET-OMat, finite-difference Hessian to precondition DFT's relaxation, 8 runs: from 8 s to 11 s (both of those: 4 atoms) on 4 vCPUs, summing to 76 s.", "VASP, LAK relaxation, 7 runs (spin-polarised): from 2.6 min (4 atoms, 320 k-points, 3 steps) to 35 min (16 atoms, 72 k-points, 6 steps) on 16 vCPUs, summing to 97 min.", "VASP, LAK relaxation (16 atoms, 160 k-points, spin-polarised, 4 steps): 35 min on 32 vCPUs (AMD EPYC).", "VASP, LAK single point with band energies (4 atoms, 1,764 k-points, bands at 138 k-points, spin-polarised): 5.5 min on 16 vCPUs (Intel Xeon).", "Together these used 58 vCPU-hours."]}}